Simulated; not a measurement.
{"formula": "Sr2Ir3Sn5", "space_group": "Ibam", "property": "plasma frequency and Fermi velocity", "method": {"name": "r²SCAN", "program": "The DFT code and BoltzTraP2 26.3.1", "known_error": "In our tests on 28 metals, its plasma frequencies missed the measured ones by 13% in the median and were mostly too high, most of all in the magnets Fe and FeSn, at 1.7 and 2.6 times the measured."}, "notes": ["BoltzTraP2 interpolated the bands from 1408 irreducible k-points. The sums over the Fermi surface are at 300 K, without spin–orbit coupling. The plasma frequency is Drude's, unscreened. All electrons are taken to have one mean free path λ, which isn't calculated. Correlations that make electrons heavier are left out."], "values": {"plasma_frequency_eV": 2.4, "rms_fermi_velocity_1e5_m_per_s": 3.5, "resistivity_times_mean_free_path_1e-16_ohm_m2": 32.5, "lowest_plasma_frequency_eV": 2.09, "highest_plasma_frequency_eV": 2.56, "resistivity_times_mean_free_path_along_best_axis_1e-16_ohm_m2": 28.5, "resistivity_times_mean_free_path_along_worst_axis_1e-16_ohm_m2": 40.2}, "structure": {"cell": {"a": 11.03, "b": 13.102, "c": 6.393}, "sites": [["Sr", "8j", 0.2286, 0.3563, 0], ["Ir", "4a", 0, 0, 0.25], ["Ir", "8j", 0.1057, 0.6397, 0], ["Sn", "4b", 0.5, 0, 0.25], ["Sn", "8g", 0, 0.2233, 0.25], ["Sn", "8j", 0.1672, 0.0877, 0]], "relaxed_in": "r²SCAN", "starting_structure": "a calculated one from the Alexandria database"}, "ground_state": {"method": "r²SCAN", "program": "dft", "energy_above_hull_meV_per_atom": 29, "magnetic_order": "none"}, "notes_on_the_results": {"notes": ["The plasma frequency is 2.56 eV along c, 2.52 along b and 2.09 along a, with a root mean square of 2.40. On their own k-mesh, these sums have 0.41 states per eV and atom at the Fermi level.", "The resistivity times λ is 28.5 × 10⁻¹⁶ Ω m² along c, 30.9 along b and 40.2 along a, with a harmonic mean of 32.5."]}, "run_times": {"this_property": ["r²SCAN single point with band energies, 10 runs (20 atoms, 96 k-points): from 23 s (bands at 38 k-points) to 2.4 min (bands at 320 k-points) on 16 vCPUs, summing to 13 min.", "BoltzTraP2, band interpolation and Boltzmann transport, 5 runs (20 atoms, 8 bands): from 3 s (38 irreducible k-points) to 12 s (1,408 irreducible k-points) on 4 vCPUs (AMD EPYC), summing to 26 s.", "Together these used 3.5 vCPU-hours."]}}